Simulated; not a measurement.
{"material": "amorphous SiO₂/largely crystalline HfO₂ with an oxide layer of 75% Zr and 25% Hg", "family": "dipole layers between amorphous silica and largely crystalline hafnia", "design": {"dopant": "Zr", "codopant": "Hg", "share": 25}, "added_cations_1e14_per_cm2": {"Hg": 1.81, "Zr": 5.44}, "method": "Learned potentials made this structure. NEP89 quenched the two films, and PET-MAD relaxed them, and then, with every mass set to 25 u, melted the middle of the stack at 5000 K, held it at 3200 K for 4.5 ps, cooled it to 1400 K in 9 ps and then to 100 K, and relaxed it. r²SCAN at 500 eV (PAW, Γ point, dipole correction) then relaxed it for up to 12 steps, towards 0.12 eV/Å. Atoms tagged 0 stayed where the potentials put them, and those tagged 2 moved as one body. The undoped stacks' and crystalline oxides' values were calculated beforehand in the DFT code, with the same PAW files. A threshold shift is the vacuum step of a blank, which is the same stack with a layer of HfO₂, less this stack's.", "check_against_measurements": "This method missed its check: for six elements, differences between mean shifts were 0.32 V off, where 0.25 was allowed and predicting no change gives 0.44. That supports a large change's direction, and not its size. The other quantities are unchecked. No measured shift was compared for Hg. No measured shift was compared for Zr.", "limits": "There is no silicon channel, gate metal or fixed charge, and the layer was put at the interface by hand. The potentials have no explicit long-range electrostatics. PET-MAD's energies favour large dipoles more than r²SCAN's do, so it probably exaggerates differences between layers. The slab's free faces can set its gap. The melt's height is fixed by an assumed volume for each oxide, which the added thickness mostly repeats.", "note": "This is one small glass. Its step scatters from glass to glass by 0.6 to 1.2 V, depending on the layer, so only the mean of many is a prediction. A state's shares are as the DFT code divides it among the atoms, and another division would give other shares.", "zero_of_the_shifts": "The blank only adds HfO₂ to HfO₂, which should shift nothing, yet its vacuum step lies 0.26 ± 0.05 V from that of the stack with no layer, for an unknown cause. So the zero of these shifts is unsure by about that much, and those from the blank were mostly more negative than the measured ones.", "threshold_shift_of_all_cells_V": {"mean": -0.465, "standard_error": 0.078, "cells": 104, "mean_from_the_stack_with_no_layer": -0.166}, "left_out_of_the_mean_because": "the gap was under 0.2 eV", "r2SCAN": {"vacuum_step_hafnia_less_silica_eV": 0.352, "slab_gap_eV": 0.053, "highest_filled_state_shares": {"O": 0.94, "Si": 0.0, "Hf": 0.05, "Zr": 0.0, "Hg": 0.0}, "lowest_empty_state_shares": {"O": 0.45, "Si": 0.03, "Hf": 0.0, "Zr": 0.01, "Hg": 0.52}, "threshold_shift_V": -1.78, "largest_force_left_eV_per_angstrom": 0.08, "dopants": {"Hg": {"effective_coordination_number": 2.6, "oxygen_bond_angstrom": 2.162, "share_of_its_oxygens_on_Si": 0.75, "share_of_its_oxygens_on_Hf": 0.25}, "Zr": {"effective_coordination_number": 4.77, "oxygen_bond_angstrom": 2.052, "share_of_its_oxygens_on_Si": 0.44, "share_of_its_oxygens_on_Hf": 0.52}}, "Si_O_Si_bridges": 38, "oxygens_on_one_Si": 20, "O_O_bonds": 0}, "structure_from_the_learned_potentials": {"cell_angstrom": [10.5, 10.5, 29.0], "elements": "O Si Si Si O O O Si O O O Si Si O Si O Si Si Si O Si O O Si O O O Si Si O O O O O Si O O Si O O Si O O O O Si O O Si O O O O Si O Si O O O Si Si O O Si O O O O O O O O O O O O O O O Hf O O O Hf O O O Hf O O Hf O Hf O O O O Hf O O O Hf O O Hf O O Hf Hf Hf O O O Hf O Hf O O O O O Hf Hf Hf Hf O O O Hf Hf O O Hf O O O Hf Hf Hf O Hf O O O Zr Zr O O O O O O O O O O O Hg O Zr O Zr Zr Hg Zr O", "tags": "0011110000011011100100011010011000111010011111001101010011111000110111101221211111121212122121112112222112212112212122121212211112221222112122211111111111111111111111", "positions_angstrom": [[3.377, 3.662, 5.797], [4.443, 4.417, 6.78], [7.013, 6.37, 9.014], [7.722, 8.707, 16.601], [7.053, 7.504, 12.605], [0.767, 6.407, 11.752], [4.053, 10.207, 8.245], [3.452, 9.07, 7.242], [10.32, 10.194, 5.61], [0.429, 7.787, 6.893], [9.6, 4.135, 7.108], [5.511, 7.239, 13.145], [4.81, 0.477, 9.432], [0.727, 4.237, 5.153], [3.771, 5.528, 17.236], [3.966, 1.807, 9.461], [0.432, 7.889, 11.22], [1.226, 7.245, 8.242], [0.24, 4.218, 8.227], [5.152, 5.839, 12.409], [5.361, 7.169, 6.725], [0.87, 9.965, 8.065], [9.397, 2.346, 5.119], [7.888, 8.102, 11.362], [0.751, 1.289, 9.899], [4.699, 8.564, 6.338], [3.098, 3.126, 15.226], [9.644, 3.925, 5.521], [10.428, 0.563, 8.74], [0.909, 6.903, 14.347], [9.032, 10.436, 9.294], [4.219, 6.012, 6.658], [7.773, 5.666, 7.752], [6.551, 6.678, 5.733], [0.761, 2.781, 10.564], [5.211, 7.298, 14.721], [10.226, 3.683, 9.655], [0.819, 9.331, 6.565], [8.534, 10.143, 16.807], [2.749, 7.837, 8.08], [1.814, 3.294, 5.999], [7.954, 7.265, 9.967], [0.405, 2.607, 12.108], [7.273, 9.553, 11.047], [1.892, 4.651, 13.277], [5.824, 4.699, 11.458], [6.019, 4.172, 6.388], [0.948, 5.666, 8.338], [7.725, 0.342, 10.169], [6.421, 0.704, 9.248], [9.992, 1.498, 7.487], [9.443, 8.275, 11.763], [1.41, 1.772, 5.589], [3.697, 3.335, 9.733], [2.364, 9.515, 6.114], [7.235, 5.285, 6.243], [1.368, 9.09, 11.813], [2.185, 3.513, 10.27], [0.61, 7.84, 9.617], [9.403, 4.402, 14.998], [0.735, 5.746, 13.24], [4.112, 3.984, 8.305], [5.928, 7.349, 8.253], [10.37, 1.303, 5.905], [6.354, 5.318, 10.036], [3.03, 2.386, 17.846], [1.483, 3.366, 7.597], [8.183, 1.493, 11.199], [4.526, 10.218, 10.807], [9.735, 5.08, 13.552], [4.6, 3.775, 10.984], [8.346, 4.826, 5.126], [1.59, 1.3, 15.49], [3.509, 5.321, 22.063], [0.008, 0.07, 22.06], [8.785, 1.681, 20.27], [7.007, 7.848, 21.873], [10.31, 1.56, 17.775], [1.754, 3.808, 20.188], [3.502, 7.192, 19.646], [8.771, 6.906, 20.11], [1.863, 1.21, 20.161], [6.24, 9.253, 16.33], [0.009, 3.847, 23.449], [2.141, 8.862, 19.438], [8.757, 2.553, 23.82], [0.016, 7.132, 17.963], [1.758, 1.184, 22.343], [3.875, 7.192, 17.396], [5.257, 7.806, 23.828], [3.509, 3.846, 23.446], [9.872, 9.726, 19.369], [5.26, 1.183, 22.343], [3.068, 1.425, 12.834], [1.683, 6.587, 20.316], [5.416, 3.85, 20.046], [3.507, 2.594, 21.859], [3.696, 1.334, 16.057], [4.738, 1.288, 20.095], [1.762, 4.993, 23.88], [3.508, 0.068, 22.057], [8.758, 6.439, 22.36], [1.757, 2.553, 23.813], [7.368, 4.711, 18.156], [10.289, 0.582, 15.992], [8.758, 10.25, 23.877], [0.009, 5.323, 22.067], [6.771, 8.015, 19.73], [0.007, 9.103, 23.455], [4.472, 8.652, 16.056], [0.166, 4.137, 18.096], [5.258, 2.552, 23.815], [0.001, 2.598, 21.862], [8.492, 0.46, 18.706], [5.259, 4.992, 23.878], [0.21, 2.757, 19.734], [10.499, 7.85, 21.874], [8.756, 7.807, 23.835], [3.97, 10.142, 14.772], [7.007, 2.596, 21.86], [0.57, 9.308, 15.988], [8.758, 1.186, 22.345], [7.252, 3.293, 19.811], [5.26, 6.435, 22.356], [7.01, 3.845, 23.448], [5.366, 6.607, 20.28], [7.084, 9.899, 19.458], [9.087, 4.185, 20.022], [3.443, 10.444, 19.349], [3.508, 9.101, 23.452], [7.01, 5.321, 22.065], [1.759, 10.248, 23.874], [0.275, 8.084, 19.761], [5.257, 10.248, 23.875], [1.756, 7.807, 23.827], [8.76, 4.994, 23.881], [10.412, 7.454, 15.945], [3.59, 3.143, 19.813], [7.008, 9.101, 23.454], [9.384, 5.497, 16.184], [1.758, 6.436, 22.357], [7.009, 0.068, 22.06], [3.506, 7.846, 21.872], [8.581, 8.005, 15.438], [4.506, 0.1, 12.811], [1.554, 3.461, 16.794], [5.532, 1.979, 15.988], [4.547, 8.433, 12.581], [4.746, 8.873, 19.513], [6.194, 1.08, 13.179], [2.336, 5.259, 16.522], [7.599, 7.664, 17.861], [7.247, 2.175, 18.121], [0.158, 3.356, 15.217], [9.384, 0.976, 14.094], [3.564, 5.182, 18.81], [8.006, 3.514, 14.98], [0.168, 10.386, 12.876], [3.661, 10.22, 17.346], [7.749, 2.184, 13.002], [5.054, 4.799, 16.592], [1.825, 2.725, 13.714], [9.151, 5.55, 18.472], [3.525, 8.001, 10.627], [6.575, 3.499, 16.61], [6.922, 3.844, 12.262]]}, "structure_after_r2SCAN": {"cell_angstrom": [10.5, 10.5, 29.0], "elements": "O Si Si Si O O O Si O O O Si Si O Si O Si Si Si O Si O O Si O O O Si Si O O O O O Si O O Si O O Si O O O O Si O O Si O O O O Si O Si O O O Si Si O O Si O O O O O O O O O O O O O O O Hf O O O Hf O O O Hf O O Hf O Hf O O O O Hf O O O Hf O O Hf O O Hf Hf Hf O O O Hf O Hf O O O O O Hf Hf Hf Hf O O O Hf Hf O O Hf O O O Hf Hf Hf O Hf O O O Zr Zr O O O O O O O O O O O Hg O Zr O Zr Zr Hg Zr O", "tags": "0011110000011011100100011010011000111010011111001101010011111000110111101221211111121212122121112112222112212112212122121212211112221222112122211111111111111111111111", "positions_angstrom": [[3.377, 3.662, 5.797], [4.443, 4.417, 6.78], [7.044, 6.41, 9.013], [8.337, 8.759, 16.477], [7.076, 7.477, 12.528], [1.188, 6.562, 11.663], [4.053, 10.207, 8.245], [3.452, 9.07, 7.242], [10.32, 10.194, 5.61], [0.429, 7.787, 6.893], [9.6, 4.135, 7.108], [5.558, 7.201, 13.118], [4.907, 0.434, 9.406], [0.727, 4.237, 5.153], [4.405, 5.625, 17.147], [4.097, 1.777, 9.489], [0.487, 7.93, 11.184], [1.226, 7.245, 8.242], [0.24, 4.218, 8.227], [5.208, 5.779, 12.44], [5.361, 7.169, 6.725], [0.87, 9.965, 8.065], [9.397, 2.346, 5.119], [7.96, 8.113, 11.357], [0.775, 1.3, 9.874], [4.699, 8.564, 6.338], [3.676, 3.202, 14.963], [9.644, 3.925, 5.521], [10.428, 0.563, 8.74], [1.521, 6.943, 14.25], [9.072, 10.397, 9.309], [4.219, 6.012, 6.658], [7.773, 5.666, 7.752], [6.551, 6.678, 5.733], [0.853, 2.779, 10.567], [5.389, 7.372, 14.688], [10.294, 3.695, 9.683], [0.819, 9.331, 6.565], [9.118, 10.199, 16.729], [2.749, 7.837, 8.08], [1.814, 3.294, 5.999], [7.974, 7.386, 9.896], [0.625, 2.6, 12.132], [7.426, 9.623, 11.175], [2.326, 4.681, 13.01], [5.934, 4.689, 11.481], [6.019, 4.172, 6.388], [0.948, 5.666, 8.338], [7.826, 0.386, 10.231], [6.518, 0.69, 9.282], [9.992, 1.498, 7.487], [9.516, 8.127, 11.794], [1.41, 1.772, 5.589], [3.798, 3.306, 9.742], [2.364, 9.515, 6.114], [7.235, 5.285, 6.243], [1.374, 9.219, 11.626], [2.282, 3.482, 10.237], [0.582, 7.862, 9.577], [9.936, 4.509, 14.884], [1.234, 5.826, 13.136], [4.112, 3.984, 8.305], [5.928, 7.349, 8.253], [10.37, 1.303, 5.905], [6.443, 5.375, 10.078], [3.62, 2.584, 17.66], [1.483, 3.366, 7.597], [8.366, 1.565, 11.182], [4.674, 10.064, 10.727], [10.216, 5.225, 13.444], [4.734, 3.754, 10.959], [8.346, 4.826, 5.126], [2.124, 1.413, 15.347], [4.206, 5.393, 21.975], [0.705, 0.142, 21.972], [9.468, 1.752, 20.172], [7.705, 7.921, 21.785], [10.906, 1.636, 17.653], [2.419, 3.897, 20.127], [4.183, 7.25, 19.584], [9.451, 6.984, 20.0], [2.566, 1.318, 20.046], [6.857, 9.246, 16.089], [0.706, 3.919, 23.36], [2.815, 8.928, 19.356], [9.454, 2.626, 23.732], [0.671, 7.197, 17.858], [2.455, 1.256, 22.254], [4.503, 7.278, 17.35], [5.955, 7.878, 23.74], [4.206, 3.918, 23.357], [10.561, 9.788, 19.251], [5.957, 1.255, 22.254], [3.352, 1.35, 12.616], [2.363, 6.652, 20.223], [6.086, 3.927, 19.934], [4.204, 2.667, 21.771], [4.278, 1.506, 15.974], [5.41, 1.381, 19.966], [2.459, 5.066, 23.791], [4.205, 0.14, 21.969], [9.455, 6.511, 22.272], [2.455, 2.625, 23.725], [8.017, 4.783, 18.083], [10.846, 0.666, 15.917], [9.456, 10.322, 23.788], [0.706, 5.395, 21.979], [7.461, 8.069, 19.654], [0.704, 9.175, 23.367], [5.022, 8.803, 16.091], [0.832, 4.23, 18.011], [5.956, 2.624, 23.726], [0.698, 2.671, 21.773], [9.151, 0.505, 18.644], [5.956, 5.065, 23.79], [0.883, 2.849, 19.668], [11.196, 7.922, 21.786], [9.453, 7.879, 23.747], [4.462, 10.243, 14.73], [7.704, 2.669, 21.772], [1.164, 9.399, 15.875], [9.455, 1.258, 22.257], [7.922, 3.353, 19.745], [5.958, 6.507, 22.268], [7.707, 3.918, 23.36], [6.052, 6.675, 20.188], [7.761, 9.953, 19.413], [9.756, 4.269, 19.936], [4.13, 10.491, 19.314], [4.206, 9.174, 23.364], [7.708, 5.394, 21.977], [2.457, 10.321, 23.785], [0.955, 8.143, 19.677], [5.954, 10.32, 23.786], [2.453, 7.879, 23.739], [9.457, 5.067, 23.792], [11.041, 7.538, 15.865], [4.253, 3.227, 19.73], [7.706, 9.173, 23.366], [9.972, 5.575, 16.091], [2.456, 6.508, 22.268], [7.706, 0.14, 21.972], [4.203, 7.918, 21.783], [9.223, 8.078, 15.314], [4.789, 0.085, 12.777], [2.13, 3.624, 16.662], [6.137, 2.092, 15.854], [4.545, 8.362, 12.542], [5.437, 8.933, 19.38], [6.436, 1.14, 13.092], [2.987, 5.369, 16.384], [8.223, 7.733, 17.741], [7.885, 2.24, 18.037], [0.711, 3.484, 15.072], [9.682, 1.085, 14.113], [4.201, 5.246, 18.705], [8.533, 3.631, 14.868], [0.316, 10.525, 12.798], [4.302, 10.393, 17.289], [7.987, 2.26, 13.035], [5.687, 4.894, 16.501], [2.302, 2.781, 13.595], [9.796, 5.628, 18.39], [3.395, 8.205, 10.726], [7.196, 3.583, 16.585], [7.08, 3.878, 12.262]]}, "run_times": ["melt and quench of 2 cells with the learned potential PET-MAD, 64 runs (166 atoms): 2,075 to 6,027 s each on 4 vCPUs (AMD EPYC, Intel Xeon).", "r²SCAN relaxation, 120 runs (166 atoms): 161 to 1,134 s each on 16 vCPUs (AMD EPYC, Intel Xeon).", "HSE06 single point, 3 runs (166 atoms): 475 to 554 s each on 16 vCPUs (AMD EPYC)."]}